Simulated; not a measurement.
{"formula": "CaFeO(AsO4)", "space_group": "P2_12_12_1", "property": "magnetic ground state among collinear orders", "method": {"name": "r²SCAN+U (U = 2.5 eV on Fe)", "program": "dft", "known_error": "On oxides and halides with a U in our tests, it told rightly whether a magnet has a net moment or is an antiferromagnet in 158 of 184, missed measured ordered moments by 0.3 μB on average, and gave an order to 10 of 11 that really have none. Its competing phases and elements may have used any of our builds. Put on one zero, their energies agreed within 0.13 meV per atom in nine of ten, but about one magnetic run in fifty ended in another state."}, "notes": ["The moments are spins alone, and a site's is that within a sphere whose radius is about 0.4 of its atom's shortest bond.", "A label such as O4 counts that element's sites, in the structure's order.", "In our tests on oxides, the gap in r²SCAN with a U missed measured ones by 0.5 eV on average, and was about as often too wide as too narrow."], "caution": "Some of these results are doubtful; see the notes after them.", "structure": {"cell": {"a": 5.905, "b": 7.614, "c": 8.938}, "sites": [["Ca", "4a", 0.0207, 0.1573, 0.1648], ["Fe", "4a", 0.247, 0.2601, 0.5072], ["As", "4a", 0.0218, 0.6017, 0.6943], ["O", "4a", 0.0097, 0.136, 0.4178], ["O", "4a", 0.0092, 0.9237, 0.9215], ["O", "4a", 0.099, 0.7645, 0.5785], ["O", "4a", 0.231, 0.1332, 0.7194], ["O", "4a", 0.2423, 0.577, 0.8137]], "relaxed_in": "r²SCAN+U (U = 2.5 eV on Fe)", "starting_structure": "a calculated one from the Materials Project"}, "values": {"magnetic_order": "antiferromagnetic", "kind_of_order_is_decided_in_this_method": true, "net_moment_μB_per_formula_unit": 0.0, "site_moments_μB": {"Fe": [3.83, -3.83], "O4": [0.05, -0.05], "O5": [0.05, -0.05]}, "list_of_orders": [{"order": "the ground state's order (spins opposed in all of the Fe–Fe pairs at 2.96 Å, none at 5.78 Å and none at 5.96 Å)", "energy_meV_per_magnetic_atom": -75}, {"order": "spins opposed in all of the Fe–Fe pairs at 2.96 Å, half at 5.78 Å and half at 5.96 Å", "energy_meV_per_magnetic_atom": -69}, {"order": "spins opposed in all of the Fe–Fe pairs at 2.96 Å, all at 5.78 Å and all at 5.96 Å", "energy_meV_per_magnetic_atom": -64}, {"order": "spins opposed in half of the Fe–Fe pairs at 2.96 Å, half at 5.78 Å and half at 5.96 Å", "energy_meV_per_magnetic_atom": -43}, {"order": "parallel spins", "energy_meV_per_magnetic_atom": 0}]}, "ground_state": {"method": "r²SCAN+U", "program": "dft", "energy_above_hull_meV_per_atom": 49}, "notes_on_the_results": {"notes": ["By their coarse meshes of k-points, the list's energies can be several meV off.", "Spins are opposed in all of the Fe–Fe pairs at 2.96 Å. The spins form alternating (100) layers, 3.0 Å apart.", "This is the lowest state found from 15 collinear starts. The list's distances and energies, per Fe, are from rougher runs with fewer k-points, on the structure relaxed from parallel spins. With the two compared states relaxed and with the full k-points, this state lies 82 meV per Fe below parallel spins. The list leaves out further states, from −39 up."]}}